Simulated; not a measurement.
{"formula": "SrAu9Zn2", "space_group": "I4_1/amd", "property": "electric field gradients and quadrupole couplings", "method": {"name": "r²SCAN", "program": "dft", "known_error": "These runs use's own PAW data, which differ from the ground state's."}, "notes": ["The gradients are for atoms at rest. Vzz is the tensor's principal value of largest size. A coupling is the size of eQVzz/h, for the isotope's tabulated quadrupole moment Q (Stone, IAEA, INDC(NDS)-0833, 2021). A site's number counts its element's sites in the structure's order.", "Spin–orbit coupling is left out, which can move the gradients at and beside Au. In our tests it moved some heavy elements' by next to nothing, and Bi's in Bi₂Se₃ by over half."], "caution": "Some of these results are doubtful; see the notes after them.", "structure": {"origin_choice": 2, "cell": {"a": 11.211, "c": 7.219}, "sites": [["Sr", "4a", 0, 0.75, 0.125], ["Au", "4b", 0, 0.25, 0.375], ["Au", "32i", 0.1207, 0.0488, 0.1824], ["Zn", "8d", 0, 0, 0.5]], "relaxed_in": "r²SCAN", "starting_structure": "a calculated one from the Alexandria database"}, "values": {"sites": {"Sr": {"Vzz_1e21_V_per_m2": -0.81, "asymmetry": 0.0, "isotope": "87Sr", "quadrupole_coupling_size_MHz": 5.95, "highest_NQR_line_MHz": 0.991}, "Au1": {"Vzz_1e21_V_per_m2": 6.96, "asymmetry": 0.0, "Vzz_axis": "along c", "isotope": "197Au", "quadrupole_coupling_size_MHz": 92.1, "highest_NQR_line_MHz": 46.0}, "Au2": {"Vzz_1e21_V_per_m2": -10.6, "asymmetry": 0.83, "Vzz_axis": "at 25° to its shortest bond (to Au)", "isotope": "197Au", "quadrupole_coupling_size_MHz": 141, "highest_NQR_line_MHz": 78.0}, "Zn": {"Vzz_1e21_V_per_m2": 2.86, "asymmetry": 0.39, "isotope": "67Zn", "quadrupole_coupling_size_MHz": 8.44, "highest_NQR_line_MHz": 2.46}}}, "ground_state": {"method": "r²SCAN", "program": "dft", "energy_above_hull_meV_per_atom": 15, "magnetic_order": "none"}, "notes_on_the_results": {"notes": ["By Löwdin's projections in the DFT code, Au1's d orbitals hold 9.78 electrons, and dxy + dx²−y² − (dxz + dyz)/2 − dz² is 0.00, with z along the axis of Vzz; Au2's d orbitals hold 9.76 electrons, and dxy + dx²−y² − (dxz + dyz)/2 − dz² is +0.02, with z along the axis of Vzz. These counts move charge from anions to cations, so they compare only between sites with like neighbours, and to about 0.03 electron. A positive imbalance makes Vzz more positive, but uneven p orbitals, which aren't counted, often outweigh it.", "The gradient at Au1 and Au2 is less sure than the known error says. Those of linear gold(I) were 11 to 38% too small, and those of square-planar gold(III) up to 1.9 mm/s off, most of all where the measured one is near zero.", "At Sr and Zn, a coarser mesh of k-points may change the gradient by up to a quarter, or by 0.04 × 10²¹ V/m² where it is small.", "Where the asymmetry is near 1, Vzz's sign and axis say little."]}, "run_times": {"this_property": ["r²SCAN single point with electric field gradients (24 atoms, 384 k-points): 98 s on 4 vCPUs (Intel Xeon).", "r²SCAN single point with electric field gradients on a coarser k-mesh as a check (24 atoms, 256 k-points): 3.0 min on 4 vCPUs (Intel Xeon).", "r²SCAN single point (24 atoms, 256 k-points): 35 s on 16 vCPUs (Intel Xeon).", "Together these used 28 vCPU-minutes."]}}